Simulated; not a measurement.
{"formula": "Ba2BiTaO6", "space_group": "C2/m", "property": "point defect", "of": {"defect": "Pb on Bi's site"}, "method": {"name": "r²SCAN supercell at one k-point, searched from several starting structures in PBEsol, relaxed in VASP, given its energies by single points in our DFT code, corrected for its size, and set against HSE06's band edges", "program": "VASP 6.6.1 for the supercells' structures, with our DFT code for their energies, our DFT code for the band edges and the permittivity, and pydefect 0.10.1 for the correction", "known_error": "Twenty-four acceptors' levels were 0.26 eV from measured ones on average, and mostly too deep; formation energies were 0.5 eV off for Schottky and Frenkel pairs, nearly all in halides, and a like calculation of neutral oxygen vacancies was 0.8 eV off. All those tests but the oxygen vacancies' had VASP's energies for the supercells, and not our DFT code's. The cells weren't relaxed again in our DFT code, which would usually change the energies only slightly. A capture's relaxation and emission peak are more sensitive to that."}, "notes": ["Charges from +1 to −1 were calculated, in a supercell of 60 atoms whose images lie 10.5 Å apart. There, at one mean-value k-point, away from Γ, VASP relaxed nine defect structures with PBEsol, and then, with r²SCAN, the best at each charge that the defect held. A relaxation stops, often at its first step in the second functional, once it is predicted to gain under 4 meV more in the first or 8 meV in the second, and that gain is counted. One that runs out of steps may have up to 50 meV left. The size correction (after Kumagai and Oba) uses a static permittivity of 86 to 122 by axis.", "Only the nearest neighbours are listed, so longer bonds may be left out. In such a compound of Bi and Ta, HSE06's gap may be too wide as well as too narrow, and the levels' depths err with it. The edges' error also passes into the formation energies of charged states, and of those with a shallow or localised carrier.", "The remaining notes are on the crystal's structure and ground state.", "With spin–orbit coupling a gap in r²SCAN is usually too narrow, so it needn't be nearer the real one than the gap without."], "caution": "Some of these results are doubtful; see the notes after them.", "values": {"host_band_gap_eV": 3.53, "stable_charges": [1, -1], "transition_levels": [{"charges": "+1/-1", "above_valence_band_eV": 1.03, "below_conduction_band_eV": 2.5}], "formation_energy_with_fermi_level_at_valence_band_top_eV": {"+1": -0.88, "0": 0.53, "-1": 1.18}, "formation_energy_with_fermi_level_in_mid_gap_eV": -0.59, "growth_for_these_energies": {"favours_the_defect": "most", "chemical_potentials_from_elements_at_0_K_eV": {"Pb": -1.33, "Bi": -1.67}, "in_equilibrium_with": ["the phases into which the crystal would decompose, in its place", "solid BaBi₂O₄ (structure by analogy)", "solid PbO from the Materials Project", "solid Ba₄Pb₃BiO₁₂ from the Materials Project"]}, "capture_of_a_carrier": {"charge_before": 0, "captures": "electron", "zero_phonon_line_eV": 2.88, "relaxation_energy_eV": null, "mean_phonon_energy_meV": null, "huang_rhys_factor": null, "classical_barrier_to_nonradiative_capture_eV": null, "emission_peak_if_radiative_eV": null, "emission_width_at_300_K_eV": null}}, "structure": {"cell": {"a": 10.462, "b": 6.046, "c": 6.11, "beta": 125.29}, "sites": [["Ba", "4i", 0.2488, 0, 0.7442], ["Bi", "2a", 0, 0, 0], ["Ta", "2d", 0, 0.5, 0.5], ["O", "4i", 0.2712, 0, 0.2073], ["O", "8j", 0.0347, 0.2678, 0.3073]], "relaxed_in": "r²SCAN", "starting_structure": "a calculated one from the Materials Project"}, "ground_state": {"method": "r²SCAN", "program": "our DFT code", "energy_above_hull_meV_per_atom": 10, "magnetic_order": "none"}, "notes_on_the_results": {"notes": ["The perfect crystal gains by a distortion that a defect or a carrier set off in another calculation, so it is probably unstable at 0 K, and these numbers are for the undistorted form.", "Aligned by the mean electrostatic potential, HSE06's valence-band top lies 0.50 eV below r²SCAN's, and its conduction-band bottom 0.20 eV above r²SCAN's, whose gap is 2.84 eV with the supercell's settings. These values leave out spin–orbit coupling, which narrows the ground state's gap by 0.59 eV. Unless it is said below, a deep level stays put while those edges move, so its depth changes by that edge's shift.", "The formation energies and levels are from single points in our DFT code with r²SCAN, at the same k-point, on the structures that VASP relaxed: the perfect cell's and the defect's at charges of +1, 0 and −1, and also as the trapped hole distorts it. The elements' energies are our DFT code's too, as the chemical potentials are. The structures, the spins, the orbitals that decide which states count and the relaxation that follows a capture are VASP's. So are r²SCAN's own gap and band edges above, and the energy by which the perfect crystal traps a carrier, which therefore compares only roughly with the energies here.", "The level (+1/−1) takes more than one electron at once (negative U), and there the charge 0 lies 0.38 eV higher.", "At a charge of −1, it has 6 O at 2.44 Å, where Bi had 6 O at 2.34 Å. At a charge of +1, it has 6 O at 2.21 Å, where Bi had 6 O at 2.34 Å.", "These energies put the crystal 10 meV per atom above its competing phases of other formulas, which is within the functional's error, so it is taken as level with them, which narrows the chemical potentials' range or fixes them.", "At a charge of 0 the defect can capture an electron from the conduction-band bottom, which frees 2.88 eV. The energy that the atoms then give to phonons is too sensitive to the small forces that were left on the initial structure, so it isn't given, and nor is what follows from it. Any error in HSE06's gap passes into these energies. This capture is at the level (0/−1), 0.65 eV above the valence-band top and 2.88 eV below the conduction-band bottom. That isn't among the levels above, since the state at a charge of 0 misses being stable by 0.38 eV where it comes nearest. In that state, with one unpaired electron and 46% of the atoms' spin on one Pb and two O, it has 6 O at 2.34 Å, where Bi had 6 O at 2.34 Å. The electron is taken from its band's edge, though by this method it first traps itself in this crystal, by 0.35 eV, which would lower the zero-phonon line by as much.", "At a charge of +1 at least one starting structure didn't settle, or rearranged the whole cell, and is left out. Spin–orbit coupling is left out, and could move a level in the 6p shell of Pb by half an eV or more, though hardly one in its 6s shell.", "O₂ is taken as no richer than at 1000 K and 1 bar, and all else is at 0 K. With the Fermi level less than 0.88 eV above the valence-band top, or less than 2.35 eV below the conduction-band bottom, its energy is below zero, so it would form until it had pushed the Fermi level back.", "The remaining notes are on the crystal's structure and ground state.", "Without spin–orbit coupling, a wide gap in r²SCAN of an oxide of Bi is typically within about 10% of the measured edge of absorption."]}, "run_times": {"this_property": ["Our DFT code, r²SCAN single point, 6 runs: from 7 s (10 atoms, 4×4×4 k-mesh) to 59 s (60 atoms, 1 k-point, spin-polarised) on 4 vCPUs, summing to 3.9 min.", "Our DFT code, HSE06 single point with band energies (10 atoms, 4×4×4 k-mesh, bands at 1 k-point): 62 s on 16 vCPUs (AMD EPYC).", "Our DFT code, r²SCAN single point with band energies, 2 runs (10 atoms, 5×5×5 k-mesh): 13 s (bands at 4 k-points) and 15 s (bands at 16 k-points) on 4 vCPUs.", "Our DFT code, r²SCAN DFPT Γ-point phonons, permittivity and Born charges with their ground state (10 atoms, 105 k-points, further k-points of its own for the field's response): 30 s on 16 vCPUs (AMD EPYC).", "Our DFT code, r²SCAN DFPT Γ-point phonons with their ground state (10 atoms, 7×7×7 k-mesh): 33 s on 16 vCPUs (AMD EPYC).", "pydefect, finite-size charge corrections, 15 runs: 2 to 3 s each on 4 vCPUs, summing to 31 s.", "Its runs, timed or not, include those on the perfect crystal, and any on an element, but not those behind its hull of competing phases."]}}